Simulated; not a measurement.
{"formula": "SbAsTeSe2", "space_group": "R3m", "property": "point defect", "of": {"defect": "Te vacancy"}, "method": {"name": "DD-RSH-CAM supercell at one k-point, with the atoms held where r²SCAN+rVV10 left them after a search in PBEsol, and corrected for its size", "program": "VASP 6.6.1, with our DFT code for the band gap and the permittivities, and pydefect 0.10.1 for the correction", "known_error": "Seven anion vacancies' levels were 0.2 eV from measured ones on average."}, "notes": ["A shallow level's depth isn't the hybrid's own, since the model takes its mass and permittivity from the study in r²SCAN.", "The remaining notes are on the crystal's structure and ground state.", "The ground state's two gaps alone don't show whether spin–orbit coupling has inverted the bands.", "Without spin–orbit coupling, a narrow gap in r²SCAN+rVV10 of a compound of Sb, Te, Hg or Tl can be too wide as well as too narrow.", "With spin–orbit coupling a gap in r²SCAN+rVV10 is usually too narrow, unless the bands are inverted, so it needn't be nearer the real one than the gap without."], "caution": "Some of these results are doubtful; see the notes after them.", "values": {"host_band_gap_eV": 0.33, "stable_charges": [2, 1, 0], "further_charges_may_be_stable": true, "transition_levels": [{"charges": "+2/+1", "above_valence_band_eV": 0.33, "below_conduction_band_eV": 0.0, "kind": "shallow donor"}, {"charges": "+1/0", "above_valence_band_eV": 0.33, "below_conduction_band_eV": 0.0, "kind": "shallow donor"}]}, "structure": {"cell": {"a": 3.994, "c": 29.117}, "sites": [["Sb", "3a", 0, 0, 0], ["As", "3a", 0, 0, 0.2115], ["Te", "3a", 0, 0, 0.8235], ["Se", "3a", 0, 0, 0.3875], ["Se", "3a", 0, 0, 0.6035]], "relaxed_in": "r²SCAN+rVV10", "starting_structure": "a calculated one, made by putting other elements into a structure from the Materials Project or the Crystallography Open Database and relaxing it with the learned potential PET-OMat"}, "ground_state": {"method": "r²SCAN+rVV10", "program": "our DFT code", "energy_above_hull_meV_per_atom": 6, "magnetic_order": "none"}, "notes_on_the_results": {"notes": ["Those differ slightly, which adds to the error of any difference between the runs, and can by itself fail a check.", "Charges from +2 to 0 were calculated, in a supercell of 50 atoms whose images lie 10.6 Å apart. There, at one mean-value k-point, away from Γ, VASP relaxed seven defect structures with PBEsol, and then, with r²SCAN+rVV10, the best at each charge that the defect held. A relaxation stops, often at its first step in the second functional, once it is predicted to gain under 4 meV more in the first or 8 meV in the second, and that gain is counted. One that runs out of steps may have up to 50 meV left. The size correction (after Kumagai and Oba) uses a static permittivity of 20 to over 200 by axis, from our DFT code's perturbation theory with r²SCAN. That functional gives this crystal a direct gap of only 0.30 eV, so the permittivity is a rough one, from a coarse k-mesh that avoids the points of high symmetry.", "VASP then ran DD-RSH-CAM on two of the defect's structures and on the perfect cell, with the atoms held. Those are the states that were stable in r²SCAN or might become so, and the hybrid hasn't tested any other charge. The valence-band top is the perfect cell's highest level, moved by r²SCAN's step from its k-point to the true top, and the gap of 0.3 eV is DD-RSH-CAM's by our DFT code. These values leave out spin–orbit coupling, which narrows the ground state's gap by 0.13 eV. DD-RSH-CAM's share of exact exchange falls from 100% at short range to 3% at long range, which is the inverse of the crystal's electronic permittivity, and is half way between at 0.4 Å.", "As the Fermi level rises through the gap, the defect's charge goes from +2 to +1, then 0. (+2/+1) is shallow: no deeper state of its electron was found, and a hydrogen-like model with a calculated band mass of 0.14 free-electron masses binds it by under 0.01 eV. (+1/0) is shallow: no deeper state of its electron was found, and a hydrogen-like model with a calculated band mass of 0.14 free-electron masses binds it by under 0.01 eV. No negative state was found to be stable in the gap.", "Counting from the valence-band top, the study from r²SCAN+rVV10's energies, in HSE06's gap of 0.5 eV, has (+2/0) at 0.40 eV. That puts (+2/0) 0.08 eV below HSE06's conduction-band bottom.", "At a charge of +2, its 3 nearest As (at first 2.80 Å away) move about 0.3 Å outwards.", "No run was made at a negative charge, since the search stops where PBEsol shows no level of the defect's own for more electrons, so such a state isn't ruled out."]}, "run_times": {"this_property": ["Our DFT code, r²SCAN DFPT permittivity and Born charges with their ground state (5 atoms, 392 k-points, further k-points of its own for the field's response): 62 s on 16 vCPUs (AMD EPYC).", "Our DFT code, RPA@r²SCAN dielectric matrix at one q-point with its ground state (5 atoms, 4 k-points, 1,204 empty bands, 150 eV screening cutoff): 9 s on 16 vCPUs (Intel Xeon).", "Our DFT code, DD-RSH-CAM single point (5 atoms, 121 k-points): 44 s on 16 vCPUs (Intel Xeon).", "Our DFT code, DD-RSH-CAM's screened stand-in single point with band energies, 3 runs (5 atoms, 121 k-points): from 46 s (bands at 3 k-points) to 2.4 min (bands at 7 k-points) on 16 vCPUs, summing to 4.2 min.", "Our DFT code, r²SCAN single point, 2 runs (5 atoms): 6 s (100 k-points) and 8 s (392 k-points) on 4 vCPUs (AMD EPYC).", "Our DFT code, r²SCAN single point with band energies, 3 runs (5 atoms, 200 k-points): from 6 s (bands at 3 k-points) to 18 s (bands at 104 k-points) on 4 vCPUs (AMD EPYC), summing to 32 s.", "Our DFT code, HSE06 single point with band energies (5 atoms, 121 k-points, bands at 6 k-points): 71 s on 16 vCPUs (Intel Xeon).", "Our DFT code, r²SCAN single point with band energies (5 atoms, 169 k-points, bands at 4 k-points): 5 s on 4 vCPUs (AMD EPYC 9R45).", "Our DFT code, r²SCAN DFPT permittivity and Born charges with their ground state (5 atoms, 100 k-points): 3.9 min on 4 vCPUs (AMD EPYC 9R45).", "Our DFT code, r²SCAN DFPT Γ-point phonons with their ground state (5 atoms, 100 k-points): 17 min on 4 vCPUs (Intel Xeon Platinum 8375C).", "pydefect, finite-size charge corrections, 6 runs: 2 to 3 s each on 4 vCPUs (AMD EPYC), summing to 15 s.", "Its runs, timed or not, include those on the perfect crystal, and the semilocal search for the defect's structures."]}}